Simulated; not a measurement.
{"formula": "Rb2Mn2(SO4)3", "space_group": "P2_13", "property": "magnetic ordering temperature, exchange couplings and magnons", "method": {"name": "r²SCAN+U (U = 1.7 eV on Mn) fit to collinear orders' energies, with a classical Monte Carlo", "program": "The DFT code and UppASD 6.0.2", "known_error": "On oxides and fluorides with a U it was mostly too low, and came within a quarter of the measured ordering temperature for 7 of 9 in our first test but only 1 of 11 in a second, where it gave 0.1 to 2 times the measured one, and it was far too high for a ferromagnetic iodide."}, "notes": ["These values belong to the calculated collinear order, which may well not be the real one, and another order would have others.", "The couplings are from the energies of collinear orders, with the relaxed crystal held. 13 runs were made, in cells of up to 152 atoms. The k-meshes have 8 to 27 points.", "The model leaves out anisotropy, which can hold a collinear order against a small gain.", "The Curie–Weiss temperature is much rougher than an ordering temperature, and can have the wrong sign where couplings compete.", "A coupling's neighbours are the number of such pairs that an atom of its first site has, on average.", "With the same couplings, quantum spins S would have mean-field and Curie–Weiss temperatures (S + 1)/S times as large as these classical ones.", "With a U the couplings and magnons may still be too strong. Classical spins order too low, which can hide that in the temperature.", "An element's sites are numbered as they come in the structure.", "The remaining notes are on the crystal's structure and ground state.", "In our tests on oxides of divalent Mn or Ni, the gap in r²SCAN with a U was mostly too narrow, by up to 1.8 eV.", "r²SCAN+U can choose the wrong magnetic order, or give one to a crystal that really has none."], "caution": "Some of these results are doubtful; see the notes after them.", "structure": {"cell": {"a": 10.23}, "sites": [["Rb", "4a", 0.0497, 0.0497, 0.0497], ["Rb", "4a", 0.816, 0.816, 0.816], ["Mn", "4a", 0.3346, 0.3346, 0.3346], ["Mn", "4a", 0.5945, 0.5945, 0.5945], ["S", "12b", 0.0173, 0.2184, 0.3764], ["O", "12b", 0.0014, 0.0572, 0.7425], ["O", "12b", 0.0003, 0.081, 0.3335], ["O", "12b", 0.0364, 0.8055, 0.2255], ["O", "12b", 0.0988, 0.8439, 0.7467]], "relaxed_in": "r²SCAN+U (U = 1.7 eV on Mn)", "starting_structure": "a measured one from the Crystallography Open Database"}, "values": {"neel_temperature_K": null, "mean_field_temperature_K": null, "curie_weiss_temperature_K": -19, "model_keeps_the_order": false, "magnon_bandwidth_meV": null, "mean_spins_with_what_they_induce_μB": {"Mn1": 5.0, "Mn2": 5.0}, "chief_couplings": [{"pair": "Mn1–Mn2", "distance_Å": 4.6, "neighbours": 1, "spins": "parallel", "J_meV": -0.51}, {"pair": "Mn1–Mn2", "distance_Å": 5.08, "neighbours": 3, "spins": "67% opposed", "J_meV": -0.23}, {"pair": "Mn1–Mn2", "distance_Å": 6.38, "neighbours": 3, "spins": "67% opposed", "J_meV": -0.46}, {"pair": "Mn1–Mn2", "distance_Å": 8.45, "neighbours": 3, "spins": "parallel", "J_meV": 0.0}, {"pair": "Mn2–Mn2", "distance_Å": 6.33, "neighbours": 6, "spins": "67% opposed", "J_meV": -0.35}, {"pair": "Mn1–Mn1", "distance_Å": 6.37, "neighbours": 6, "spins": "67% opposed", "J_meV": -0.43}]}, "ground_state": {"method": "r²SCAN+U", "program": "dft", "energy_above_hull_meV_per_atom": 0, "magnetic_order": "antiferromagnetic", "kind_of_order_is_decided_in_this_method": false}, "notes_on_the_results": {"notes": ["They are fitted to E = −Σ J e·e over pairs of unit vectors, so a positive J favours parallel spins. There are 7 couplings, out to 8.7 Å, which take in those of longer bonds. Of the couplings, 1 is too small to tell from none, and taken as none. The fit misses the energies by 0.00 meV per spin, where those energies span 2.9 meV per spin.", "All of one atom's couplings add up to: Mn1 +1.03, Mn2 +0.89 meV. In such a sum each counts as positive where it favours this order. In the model, parallel spins lie 2.9 meV per spin above this order, with the structure held.", "Cooled in UppASD, the model ends in a spiral or canted state, 0.25 meV per spin below this order. That gain is 34.7% of the cooled state's energy. In that state the Mn1–Mn2 pairs at 4.60 Å that are parallel in this order have a mean cosine of −0.41, and the Mn2–Mn2 pairs at 6.33 Å that are parallel in this order have a mean cosine of −0.75.", "In a classical Monte Carlo (UppASD) the cooled state orders at 1.5 K, against 5.7 K in mean field. Since that state isn't the collinear order that was calculated, neither of its temperatures is given as a value.", "The remaining notes are on the crystal's structure and ground state.", "The magnetic order is undecided, since the lowest states are too close to rank with confidence."]}, "run_times": {"this_property": ["r²SCAN+U single point, 13 runs (spin-polarised): from 40 s (76 atoms, 3×3×3 k-mesh) to 1.9 min (152 atoms, 8 k-points) on 16 vCPUs, summing to 17 min.", "UppASD, classical Heisenberg Monte Carlo temperature scan with the model's ground state (8 spins and 64 couplings per cell, supercells of some thousands of spins): 24 s on 16 vCPUs (AMD EPYC).", "Together these used 4.5 vCPU-hours."]}}